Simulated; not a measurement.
{"formula": "HgSn4Br8", "space_group": "C2/m", "property": "Bader charges", "method": {"name": "r²SCAN+rVV10, with Bader's analysis of the density", "program": "our DFT code", "known_error": "In our tests on over 100 crystals, our DFT code's and VASP's mean charges of an element differed by 0.01 e in the median, and by about 0.3 e at most, in perchlorates, where our DFT code's match a calculation with all the electrons."}, "notes": ["A Bader charge is not an oxidation state: in a salt it's usually smaller, and in an alloy it also counts how the atoms share the space.", "Our own script averages the atoms' charges, and gives any maximum of the density on a bond between two like atoms of a non-metal or metalloid to those atoms.", "The values leave out spin–orbit coupling.", "The remaining notes are on the crystal's structure and ground state.", "The gap of a halide in r²SCAN+rVV10 is typically 25 to 35% too narrow, by our tests."], "caution": "The crystal's structure or ground state is in some doubt; see the notes after the results.", "values": {"mean_charges_e": {"Hg": 0.01, "Sn": 1.17, "Br": -0.59}, "mean_basin_volumes_Å3": {"Hg": 50.7, "Sn": 26.0, "Br": 35.5}}, "structure": {"cell": {"a": 19.804, "b": 4.254, "c": 12.074, "beta": 118.66}, "sites": [["Hg", "2a", 0, 0, 0], ["Sn", "4i", 0.1331, 0, 0.3857], ["Sn", "4i", 0.3146, 0, 0.1858], ["Br", "4i", 0.0768, 0, 0.7505], ["Br", "4i", 0.3163, 0, 0.9604], ["Br", "4i", 0.2541, 0, 0.6295], ["Br", "4i", 0.4172, 0, 0.52]], "relaxed_in": "r²SCAN+rVV10", "starting_structure": "a calculated one from the Alexandria database"}, "ground_state": {"method": "r²SCAN+rVV10", "program": "our DFT code", "energy_above_hull_meV_per_atom": 65, "magnetic_order": "none"}, "notes_on_the_results": {"notes": ["The remaining notes are on the crystal's structure and ground state.", "The crystal's relaxation moved far from the starting structure."]}, "run_times": {"this_property": ["Our DFT code, r²SCAN+rVV10 single point with Bader charges (13 atoms, 108 k-points): 23 s on 16 vCPUs (Intel Xeon)."]}}